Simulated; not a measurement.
{"formula": "SrSnSiS4", "space_group": "P2_1/m", "property": "band gap under pressure", "method": {"name": "r²SCAN, from cells of slightly less and more volume with the shape and atoms relaxed, at 0 K", "program": "dft", "known_error": "In our tests of r²SCAN on nine mostly stiff crystals without moments, the gap's dE/d ln V was on average 1.0 eV from the measured one and its dE/dP 7 meV per GPa, though a soft crystal's error per GPa can be many times that."}, "notes": ["The slopes leave out spin–orbit coupling, which can change them.", "The remaining notes are on the crystal's structure and ground state.", "The gap in r²SCAN is typically 20 to 30% too narrow, by our tests."], "caution": "Some of these results are doubtful; see the notes after them.", "structure": {"cell": {"a": 6.546, "b": 6.534, "c": 8.404, "beta": 107.64}, "sites": [["Sr", "2e", 0.2242, 0.25, 0.0427], ["Sn", "2e", 0.2343, 0.25, 0.5496], ["Si", "2e", 0.7807, 0.25, 0.2152], ["S", "2e", 0.5725, 0.25, 0.3601], ["S", "2e", 0.6455, 0.25, 0.9542], ["S", "4f", -0.0033, -0.0004, 0.7177]], "relaxed_in": "r²SCAN", "starting_structure": "a calculated one from the Alexandria database"}, "values": {"gap_slope_with_pressure_meV_per_GPa": 10.0, "gap_slope_with_log_volume_eV": -0.3, "least_direct_gap_slope_with_log_volume_eV": -1.3, "hydrostatic_bulk_modulus_GPa": 29.8}, "ground_state": {"method": "r²SCAN", "program": "dft", "energy_above_hull_meV_per_atom": 44, "band_gap_eV": 2.31, "band_gap_with_spin_orbit_eV": 2.28, "magnetic_order": "none"}, "notes_on_the_results": {"notes": ["With 2% less and more volume (steps of 0.02 in ln V), and the shape and atoms relaxed, the pressure changes by +0.63 and −0.56 GPa, which is a bulk modulus of 29.8 GPa. Each 1% of volume changes a by 0.39%, b by 0.22% and c by 0.33%, and the angles too.", "The r²SCAN gap changes by +5 meV when squeezed and by −7 meV when stretched, so dE/d ln V is −0.30 eV and dE/dP is 10.0 meV per GPa.", "The least direct gap changes by +27 meV when squeezed and by −25 meV when stretched, so its dE/d ln V is −1.30 eV and its dE/dP is 43.5 meV per GPa.", "A small strain leads to a lower energy, so the structure may be unstable, and these results are for it with its symmetry kept.", "A slope of under 1 eV in the volume is within the method's error, so even its sign is unsure."]}, "run_times": {"this_property": ["r²SCAN relaxation in a fixed cell, 9 runs (14 atoms, 120 k-points): from 13 s (1 step) to 42 s (7 steps) on 16 vCPUs (AMD EPYC), summing to 3.5 min.", "r²SCAN single point with band energies, 3 runs (14 atoms, bands at 51 k-points): from 7 s to 8 s (both of those: 30 k-points) on 16 vCPUs (AMD EPYC), summing to 22 s.", "Together these used 61 vCPU-minutes."]}}